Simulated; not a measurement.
{"formula": "NaPbSI", "space_group": "R3m", "property": "electric field gradients and quadrupole couplings", "method": {"name": "r²SCAN+rVV10", "program": "dft", "known_error": "In our tests on 74 crystals, 83 quadrupole couplings of various elements lay typically 10% from the measured ones, and within 25% four times in five, though small ones can be far off."}, "notes": ["The gradients are for atoms at rest. Vzz is the tensor's principal value of largest size. A coupling is the size of eQVzz/h, for the isotope's tabulated quadrupole moment Q (Stone, IAEA, INDC(NDS)-0833, 2021).", "Spin–orbit coupling is left out, which can move the gradients at and beside Pb and I. In our tests it moved some heavy elements' by next to nothing, and Bi's in Bi₂Se₃ by over half.", "We haven't compared a gradient at Pb with measurement, so the known error doesn't cover it.", "The remaining notes are on the crystal's structure and ground state.", "Without spin–orbit coupling, the gap in r²SCAN+rVV10 of a halide of Tl or Pb is typically about 10% too narrow.", "With spin–orbit coupling a gap in r²SCAN+rVV10 is usually too narrow, so it needn't be nearer the real one than the gap without."], "structure": {"cell": {"a": 4.256, "c": 22.361}, "sites": [["Na", "3a", 0, 0, 0], ["Pb", "3a", 0, 0, 0.4699], ["S", "3a", 0, 0, 0.7385], ["I", "3a", 0, 0, 0.2438]], "relaxed_in": "r²SCAN+rVV10", "starting_structure": "a calculated one from the Alexandria database"}, "values": {"sites": {"Na": {"Vzz_1e21_V_per_m2": 0.008, "asymmetry": 0.0, "isotope": "23Na", "quadrupole_coupling_size_MHz": 0.021, "highest_NQR_line_MHz": 0.01}, "Pb": {"Vzz_1e21_V_per_m2": 1.98, "asymmetry": 0.0}, "S": {"Vzz_1e21_V_per_m2": -2.63, "asymmetry": 0.0, "isotope": "33S", "quadrupole_coupling_size_MHz": 4.41, "highest_NQR_line_MHz": 2.2}, "I": {"Vzz_1e21_V_per_m2": 15.8, "asymmetry": 0.0, "Vzz_axis": "along c", "isotope": "127I", "quadrupole_coupling_size_MHz": 262, "highest_NQR_line_MHz": 78.7}}}, "ground_state": {"method": "r²SCAN+rVV10", "program": "dft", "energy_above_hull_meV_per_atom": 48, "magnetic_order": "none"}, "notes_on_the_results": {"notes": ["By Löwdin's projections, I's p orbital along the axis of Vzz holds 1.76 electrons, and the two across it 1.86 each on average. These counts move charge from anions to cations, so they compare only between sites with like neighbours, and to about 0.03 electron. In our tests an imbalance of under 0.2 electron followed the gradient poorly."]}, "run_times": {"this_property": ["r²SCAN+rVV10 single point with electric field gradients (4 atoms, 392 k-points): 13 s on 4 vCPUs (Intel Xeon).", "r²SCAN+rVV10 single point (4 atoms, 392 k-points): 12 s on 4 vCPUs (Intel Xeon).", "Together these used 1.7 vCPU-minutes."]}}